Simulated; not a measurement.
{"material": "amorphous SiO₂/largely crystalline HfO₂ with an oxide layer of 50% Mo and 50% Ti", "family": "dipole layers between amorphous silica and largely crystalline hafnia", "design": {"dopant": "Mo", "codopant": "Ti", "share": 50}, "added_cations_1e14_per_cm2": {"Mo": 3.63, "Ti": 3.63}, "method": "Learned potentials made this structure. NEP89 quenched the two films, and PET-MAD relaxed them, and then, with every mass set to 25 u, melted the middle of the stack at 5000 K, held it at 3200 K for 4.5 ps, cooled it to 1400 K in 9 ps and then to 100 K, and relaxed it. r²SCAN at 500 eV (PAW, Γ point, dipole correction) then relaxed it for up to 12 steps, towards 0.12 eV/Å. Atoms tagged 0 stayed where the potentials put them, and those tagged 2 moved as one body. The undoped stacks' and crystalline oxides' values were calculated beforehand in the DFT code, with the same PAW files. A threshold shift is the vacuum step of a blank, which is the same stack with a layer of HfO₂, less this stack's.", "check_against_measurements": "This method missed its check: for six elements, differences between mean shifts were 0.32 V off, where 0.25 was allowed and predicting no change gives 0.44. That supports a large change's direction, and not its size. The other quantities are unchecked. No measured shift was compared for Mo. Measured with Ti alone, in other stacks: about +0.25 V for 1 nm of its oxide (Maeng et al., Applied Physics Letters 96, 082905, 2010).", "limits": "There is no silicon channel, gate metal or fixed charge, and the layer was put at the interface by hand. The potentials have no explicit long-range electrostatics. PET-MAD's energies favour large dipoles more than r²SCAN's do, so it probably exaggerates differences between layers. The slab's free faces can set its gap. The melt's height is fixed by an assumed volume for each oxide, which the added thickness mostly repeats.", "note": "This is one small glass. Its step scatters from glass to glass by 0.6 to 1.2 V, depending on the layer, so only the mean of many is a prediction. A state's shares are as the DFT code divides it among the atoms, and another division would give other shares.", "zero_of_the_shifts": "The blank only adds HfO₂ to HfO₂, which should shift nothing, yet its vacuum step lies 0.26 ± 0.05 V from that of the stack with no layer, for an unknown cause. So the zero of these shifts is unsure by about that much, and those from the blank were mostly more negative than the measured ones.", "threshold_shift_of_all_cells_V": {"mean": -0.268, "standard_error": 0.067, "cells": 127, "mean_from_the_stack_with_no_layer": -0.002}, "r2SCAN": {"vacuum_step_hafnia_less_silica_eV": -1.134, "slab_gap_eV": 2.348, "highest_filled_state_shares": {"O": 0.95, "Si": 0.0, "Hf": 0.04, "Ti": 0.0, "Mo": 0.0}, "lowest_empty_state_shares": {"O": 0.32, "Si": 0.0, "Hf": 0.02, "Ti": 0.18, "Mo": 0.48}, "threshold_shift_V": -0.359, "largest_force_left_eV_per_angstrom": 0.091, "dopants": {"Mo": {"effective_coordination_number": 3.88, "oxygen_bond_angstrom": 1.787, "share_of_its_oxygens_on_Si": 0.17, "share_of_its_oxygens_on_Hf": 0.28}, "Ti": {"effective_coordination_number": 4.59, "oxygen_bond_angstrom": 1.879, "share_of_its_oxygens_on_Si": 0.19, "share_of_its_oxygens_on_Hf": 0.5}}, "Si_O_Si_bridges": 45, "oxygens_on_one_Si": 6, "O_O_bonds": 0}, "HSE06_on_that_structure": {"vacuum_step_hafnia_less_silica_eV": -1.203, "slab_gap_eV": 3.437}, "structure_from_the_learned_potentials": {"cell_angstrom": [10.5, 10.5, 30.0], "elements": "O Si Si O O Si Si O O Si O O Si O O O O O Si O O O O O O O O O Si O O Si O O O Si Si O O O Si O O O Si O O Si O O Si Si Si O Si O O O O Si O O Si Si Si O Si Si O O O O Hf Hf O Hf Hf O O O Hf Hf O O O O O O O O O O Hf O O O Hf Hf Hf O O O O O O Hf O Hf O O O O O O O O O Hf Hf Hf O O O Hf O O O Hf O O Hf Hf Hf O O Hf O O Hf O O Hf O Hf O O O O O Ti Mo O O Mo Ti O O Ti O O O O O Ti O O O O Mo Mo O O", "tags": "1000101111101001001100001010101011101111000010000101110001101010001001101211121122121222121222211212211122211212112222212111111212112122221111221111111111111111111111111111", "positions_angstrom": [[9.893, 10.293, 10.252], [2.773, 7.508, 6.199], [5.548, 6.995, 7.004], [3.584, 1.217, 7.944], [2.345, 1.597, 10.379], [3.217, 6.475, 8.71], [10.326, 4.756, 10.677], [2.87, 0.568, 13.211], [3.654, 9.956, 9.768], [4.074, 9.975, 12.947], [8.327, 2.449, 9.364], [2.497, 7.604, 7.799], [1.254, 0.716, 13.42], [8.548, 8.969, 6.042], [0.393, 4.509, 6.778], [9.439, 8.122, 11.954], [6.854, 7.806, 7.515], [10.115, 5.268, 9.141], [3.634, 1.076, 9.535], [3.279, 8.877, 12.03], [9.142, 8.653, 8.612], [6.147, 5.694, 6.242], [2.276, 0.732, 5.812], [8.913, 0.657, 7.579], [1.169, 3.87, 10.67], [10.33, 0.14, 5.434], [0.324, 10.082, 12.747], [8.212, 4.478, 7.485], [9.582, 9.726, 11.771], [4.796, 1.503, 5.662], [9.093, 3.918, 11.3], [2.027, 4.667, 6.732], [3.156, 7.147, 10.181], [8.113, 10.228, 12.229], [4.828, 2.15, 9.951], [0.05, 9.358, 9.032], [5.28, 3.703, 9.65], [6.348, 2.388, 17.248], [5.418, 0.031, 12.133], [2.707, 0.104, 17.067], [6.69, 4.342, 6.942], [7.545, 0.778, 5.318], [4.416, 7.71, 6.047], [2.776, 3.269, 6.322], [6.878, 0.469, 11.496], [5.593, 3.934, 8.085], [2.401, 5.958, 5.764], [9.656, 5.201, 7.594], [9.346, 6.672, 6.983], [7.182, 2.047, 11.779], [8.824, 0.057, 6.047], [1.861, 2.674, 11.49], [9.869, 6.878, 12.869], [1.244, 8.741, 9.994], [1.202, 10.078, 6.139], [2.55, 5.073, 8.22], [4.798, 6.534, 8.364], [0.03, 5.893, 11.787], [4.188, 4.724, 10.312], [6.364, 1.635, 6.075], [6.64, 4.138, 10.403], [6.475, 1.238, 7.657], [7.826, 3.119, 10.767], [3.366, 1.736, 6.429], [7.773, 1.135, 8.641], [0.888, 9.844, 7.73], [2.807, 8.719, 10.481], [8.456, 7.984, 7.307], [6.737, 3.186, 5.83], [0.856, 2.065, 12.594], [7.096, 0.237, 9.872], [1.851, 8.677, 5.546], [2.783, 0.694, 19.31], [4.572, 2.277, 24.256], [9.797, 2.16, 20.808], [8.008, 3.159, 20.611], [1.182, 8.492, 20.53], [2.821, 1.128, 24.68], [1.887, 5.985, 16.805], [1.072, 1.849, 18.975], [2.819, 10.194, 23.153], [6.324, 10.192, 23.151], [1.067, 6.992, 19.054], [4.572, 3.53, 22.674], [5.066, 7.421, 18.926], [6.324, 8.82, 24.621], [9.822, 8.819, 24.632], [8.083, 8.782, 22.669], [6.8, 10.265, 17.21], [2.82, 6.381, 24.681], [6.476, 9.965, 20.865], [4.572, 0.805, 22.865], [9.819, 4.939, 23.157], [8.071, 6.057, 22.861], [6.323, 1.128, 24.679], [6.393, 7.404, 21.007], [8.121, 8.581, 20.572], [4.571, 7.527, 24.253], [3.18, 6.534, 18.558], [1.064, 8.781, 22.669], [8.074, 3.532, 22.672], [9.844, 9.963, 21.039], [9.893, 7.436, 20.908], [4.578, 10.103, 19.029], [1.071, 0.808, 22.864], [2.818, 4.94, 23.159], [4.57, 6.054, 22.866], [9.852, 6.04, 19.492], [6.292, 4.66, 21.042], [6.323, 3.569, 24.627], [2.77, 2.115, 20.837], [8.074, 0.808, 22.861], [2.829, 9.941, 20.994], [5.993, 6.737, 14.817], [1.071, 3.53, 22.677], [2.818, 8.82, 24.621], [6.322, 6.379, 24.68], [8.074, 2.275, 24.255], [6.322, 4.941, 23.156], [4.372, 3.446, 20.476], [4.573, 8.78, 22.669], [4.497, 4.969, 19.019], [3.692, 7.8, 17.031], [6.038, 1.056, 18.844], [8.526, 6.316, 13.699], [9.777, 0.404, 17.168], [9.804, 4.691, 20.975], [8.073, 7.527, 24.252], [4.28, 2.108, 18.87], [9.817, 3.567, 24.631], [9.889, 0.644, 19.347], [1.088, 3.26, 20.545], [1.068, 7.528, 24.254], [2.68, 4.62, 20.96], [9.818, 6.376, 24.682], [9.822, 10.189, 23.155], [9.822, 1.124, 24.682], [1.069, 6.056, 22.866], [4.761, 8.707, 20.518], [0.647, 4.416, 18.706], [8.416, 9.988, 15.094], [6.336, 6.024, 19.55], [2.822, 3.57, 24.632], [1.071, 2.274, 24.259], [4.486, 9.449, 14.432], [3.098, 6.1, 12.912], [1.619, 3.514, 15.876], [7.359, 4.827, 16.241], [1.92, 8.828, 15.446], [7.795, 3.31, 17.445], [0.511, 4.338, 16.827], [5.468, 4.737, 13.047], [8.105, 6.97, 19.134], [7.539, 6.342, 15.289], [0.94, 10.222, 16.479], [1.089, 9.829, 19.011], [6.202, 2.219, 20.535], [0.823, 7.223, 15.823], [8.157, 1.858, 18.901], [8.581, 9.562, 18.884], [9.989, 5.78, 16.217], [0.878, 0.752, 14.996], [3.114, 3.241, 12.376], [3.594, 9.232, 16.061], [10.324, 8.552, 16.642], [0.427, 7.104, 14.065], [7.889, 4.45, 18.96], [3.028, 7.522, 20.361], [8.368, 9.588, 16.728], [4.0, 4.856, 12.222], [7.881, 7.692, 16.453], [9.561, 3.211, 16.745]]}, "structure_after_r2SCAN": {"cell_angstrom": [10.5, 10.5, 30.0], "elements": "O Si Si O O Si Si O O Si O O Si O O O O O Si O O O O O O O O O Si O O Si O O O Si Si O O O Si O O O Si O O Si O O Si Si Si O Si O O O O Si O O Si Si Si O Si Si O O O O Hf Hf O Hf Hf O O O Hf Hf O O O O O O O O O O Hf O O O Hf Hf Hf O O O O O O Hf O Hf O O O O O O O O O Hf Hf Hf O O O Hf O O O Hf O O Hf Hf Hf O O Hf O O Hf O O Hf O Hf O O O O O Ti Mo O O Mo Ti O O Ti O O O O O Ti O O O O Mo Mo O O", "tags": "1000101111101001001100001010101011101111000010000101110001101010001001101211121122121222121222211212211122211212112222212111111212112122221111221111111111111111111111111111", "positions_angstrom": [[9.925, 10.324, 10.234], [2.773, 7.508, 6.199], [5.548, 6.995, 7.004], [3.584, 1.217, 7.944], [2.42, 1.489, 10.366], [3.217, 6.475, 8.71], [10.395, 4.692, 10.621], [2.869, 0.575, 13.08], [3.737, 9.888, 9.699], [4.1, 10.015, 12.836], [8.376, 2.428, 9.366], [2.497, 7.604, 7.799], [1.252, 0.723, 13.314], [8.548, 8.969, 6.042], [0.393, 4.509, 6.778], [9.63, 8.049, 11.736], [6.854, 7.806, 7.515], [10.115, 5.268, 9.141], [3.707, 1.014, 9.514], [3.314, 8.873, 11.98], [9.142, 8.653, 8.612], [6.147, 5.694, 6.242], [2.276, 0.732, 5.812], [8.913, 0.657, 7.579], [1.136, 3.695, 10.439], [10.33, 0.14, 5.434], [0.302, 10.03, 12.764], [8.212, 4.478, 7.485], [9.625, 9.668, 11.715], [4.796, 1.503, 5.662], [9.129, 3.957, 11.305], [2.027, 4.667, 6.732], [3.14, 7.116, 10.183], [8.103, 10.024, 12.151], [4.883, 2.105, 9.94], [0.05, 9.358, 9.032], [5.325, 3.659, 9.651], [6.571, 2.596, 16.886], [5.434, 0.066, 12.019], [2.901, 0.426, 16.782], [6.69, 4.342, 6.942], [7.545, 0.778, 5.318], [4.416, 7.71, 6.047], [2.776, 3.269, 6.322], [6.936, 0.41, 11.463], [5.593, 3.934, 8.085], [2.401, 5.958, 5.764], [9.656, 5.201, 7.594], [9.346, 6.672, 6.983], [7.356, 1.954, 11.795], [8.824, 0.057, 6.047], [1.842, 2.605, 11.377], [10.124, 6.862, 12.693], [1.274, 8.764, 9.973], [1.202, 10.078, 6.139], [2.55, 5.073, 8.22], [4.798, 6.534, 8.364], [0.314, 5.799, 11.706], [4.261, 4.687, 10.342], [6.364, 1.635, 6.075], [6.682, 4.055, 10.424], [6.475, 1.238, 7.657], [7.903, 3.081, 10.785], [3.366, 1.736, 6.429], [7.773, 1.135, 8.641], [0.888, 9.844, 7.73], [2.838, 8.704, 10.439], [8.456, 7.984, 7.307], [6.737, 3.186, 5.83], [0.777, 1.985, 12.405], [7.122, 0.215, 9.841], [1.851, 8.677, 5.546], [3.008, 1.031, 18.896], [4.778, 2.66, 23.825], [10.015, 2.522, 20.437], [8.237, 3.536, 20.202], [1.35, 8.825, 20.103], [3.027, 1.511, 24.249], [2.057, 6.173, 16.449], [1.276, 2.152, 18.593], [3.025, 10.577, 22.722], [6.53, 10.576, 22.72], [1.259, 7.314, 18.619], [4.777, 3.913, 22.243], [5.196, 7.655, 18.59], [6.53, 9.203, 24.19], [10.028, 9.202, 24.201], [8.288, 9.165, 22.239], [6.877, 10.469, 16.84], [3.025, 6.764, 24.25], [6.627, 10.336, 20.439], [4.778, 1.188, 22.434], [10.025, 5.322, 22.726], [8.277, 6.44, 22.43], [6.528, 1.511, 24.248], [6.611, 7.753, 20.576], [8.312, 8.901, 20.158], [4.777, 7.91, 23.822], [3.338, 6.701, 18.314], [1.269, 9.164, 22.239], [8.28, 3.915, 22.242], [10.072, 10.296, 20.622], [10.071, 7.772, 20.42], [4.767, 10.342, 18.599], [1.276, 1.191, 22.433], [3.024, 5.324, 22.728], [4.776, 6.438, 22.436], [10.022, 6.368, 18.985], [6.53, 5.02, 20.629], [6.529, 3.952, 24.196], [2.99, 2.482, 20.429], [8.279, 1.191, 22.43], [2.993, 10.29, 20.555], [6.14, 6.871, 14.229], [1.276, 3.913, 22.246], [3.023, 9.203, 24.19], [6.527, 6.762, 24.249], [8.279, 2.658, 23.824], [6.527, 5.324, 22.725], [4.625, 3.736, 20.063], [4.778, 9.163, 22.239], [4.773, 5.191, 18.596], [3.797, 7.977, 16.793], [6.291, 1.263, 18.531], [8.778, 6.282, 13.47], [9.886, 0.725, 16.866], [9.993, 5.072, 20.532], [8.279, 7.91, 23.821], [4.547, 2.345, 18.512], [10.023, 3.95, 24.2], [10.058, 1.014, 18.984], [1.304, 3.603, 20.146], [1.274, 7.911, 23.823], [2.89, 5.013, 20.452], [10.024, 6.759, 24.251], [10.028, 10.572, 22.724], [10.027, 1.507, 24.251], [1.275, 6.439, 22.435], [4.935, 8.998, 20.112], [0.849, 4.682, 18.331], [8.545, 10.498, 14.807], [6.562, 6.339, 19.12], [3.027, 3.953, 24.201], [1.276, 2.657, 23.828], [4.608, 9.546, 14.298], [3.411, 6.111, 12.957], [1.745, 3.779, 15.439], [7.407, 5.141, 15.962], [2.041, 9.062, 15.336], [7.953, 3.593, 17.046], [0.685, 4.575, 16.468], [5.515, 4.395, 13.081], [8.285, 7.346, 18.664], [7.635, 6.569, 14.906], [1.067, 10.434, 16.362], [1.224, 10.125, 18.534], [6.438, 2.567, 20.151], [0.964, 7.469, 15.645], [8.375, 2.217, 18.537], [8.632, 10.008, 18.543], [10.096, 6.114, 16.156], [0.956, 0.955, 14.868], [2.971, 3.272, 12.344], [3.759, 9.471, 15.932], [10.363, 8.846, 16.38], [0.648, 7.221, 13.88], [8.115, 4.794, 18.543], [3.182, 7.838, 20.026], [8.501, 9.911, 16.374], [4.088, 4.742, 12.256], [7.946, 8.04, 15.888], [9.718, 3.494, 16.319]]}, "run_times": ["melt and quench of 2 cells with the learned potential PET-MAD, 64 runs (172 atoms): 2,129 to 6,232 s each on 4 vCPUs (AMD EPYC, Intel Xeon).", "r²SCAN relaxation, 128 runs (172 atoms): 163 to 1,168 s each on 16 vCPUs (AMD EPYC, Intel Xeon).", "HSE06 single point, 4 runs (172 atoms): 788 to 1,011 s each on 16 vCPUs (AMD EPYC)."]}